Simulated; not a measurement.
{"formula": "Rb2MnCl6", "space_group": "Fm-3m", "property": "electronic permittivity and Born charges", "method": {"name": "HSE06 perturbation theory, with the ions held, on the structure from r²SCAN+U+rVV10 (U = 1.7 eV on Mn), in its magnetic order and averaged over that order's domains", "program": "dft", "known_error": "In our tests of HSE06 on 15 magnetic insulators, beside four in which it gave no value or didn't finish, the electronic permittivity was typically 6% from the measured one, and no crystal's mean error was much over 10%, except in two compounds of Eu, whose values were 20 and 51% too high."}, "notes": ["The indices and the reflectance, at normal incidence, hold well below the gap and above the vibrations, and the polarisability is by Clausius and Mossotti's relation.", "Tensors have x along a and y in the plane of a and b, and a Born tensor is that of the atom at its site's listed position, with a row for each direction of the field.", "The structure's stability wasn't tested in HSE06.", "The remaining notes are on the crystal's structure and ground state.", "In our tests on five chlorides and bromides, the gap in r²SCAN with a U was up to 1.5 eV too narrow.", "r²SCAN+U+rVV10 can choose the wrong magnetic order, or give one to a crystal that really has none."], "caution": "Some of these results are doubtful; see the notes after them.", "structure": {"cell": {"a": 9.758}, "sites": [["Rb", "8c", 0.25, 0.25, 0.25], ["Mn", "4a", 0, 0, 0], ["Cl", "24e", 0.235, 0, 0]], "relaxed_in": "r²SCAN+U+rVV10 (U = 1.7 eV on Mn)", "starting_structure": "a measured one from the Crystallography Open Database"}, "values": {"electronic_permittivity": 3.4, "refractive_index": 1.84, "principal_refractive_indices": [1.844, 1.844, 1.844], "birefringence": 0.0, "reflectance_below_the_gap": 0.088, "electronic_polarisability_Å3_per_formula_unit": 24.6, "electronic_permittivity_tensor": [[3.4, 0, 0], [0, 3.4, 0], [0, 0, 3.4]], "born_charges_e": [{"site": "Rb", "mean": 1.26}, {"site": "Mn", "mean": 2.34}, {"site": "Cl", "mean": -0.81, "tensor": [[-1.61, 0, 0], [0, -0.41, 0], [0, 0, -0.41]]}]}, "ground_state": {"method": "r²SCAN+U+rVV10", "program": "dft", "energy_above_hull_meV_per_atom": 0, "magnetic_order": "antiferromagnetic"}, "notes_on_the_results": {"notes": ["Where the gap without exact exchange is narrow or closed, as it is here, HSE06's electronic permittivity can be far off."]}, "run_times": {"this_property": ["HSE06 single point (18 atoms, 36 k-points, spin-polarised): 42 s on 16 vCPUs (AMD EPYC).", "HSE06 DFPT permittivity and Born charges with their ground state (18 atoms, 36 k-points, further k-points of its own for the field's response, spin-polarised): 5.0 min on 32 vCPUs (AMD EPYC).", "Together these used 2.9 vCPU-hours."]}}